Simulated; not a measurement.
{"step": "Al(N(CH3)2)2Cl* → Al(N(CH3)2)2* + Cl*", "face": "D0₂₃-ZrAl₃(110)", "about": "Part of a network of reactions for the thermal atomic layer deposition of ZrAl3 on itself. The slab was cut from the crystal at rev-vdW-DF2's lattice (a = 4.007, c = 17.296 Å), and is 8.6 Å thick, with its lowest 57% of atoms held and Al outermost. In rev-vdW-DF2 it had the lowest surface energy of 26 endings of 5 low-index faces that aren't polar, each in its smallest cell, at chemical potentials midway between those of the film's equilibria with its two neighbouring solids. In rev-vdW-DF2's tests of this slab with Cl, CO and an adatom, a finer k-mesh than the energies' moved an energy of adsorption by up to 0.03 eV (1.9%), a wider cell (where the site was the same) by 0.01 eV (0.7%), and more held layers by 0.05 eV (3.6%), where the percentages are of those energies' mean size. The film is taken to be this form of the crystal, though it may grow in another, or be amorphous.", "method": "Plane-wave PAW DFT in our DFT code. rev-vdW-DF2 made the structures and vibrations, from starts that learned potentials proposed, and r²SCAN+rVV10, optB88-vdW and RPBE are single points on those structures. optB88-vdW is close kin to rev-vdW-DF2, so their agreement shows little, and RPBE has no dispersion, so it binds large fragments too weakly. A star marks what is adsorbed. Each fragment is alone in its cell on a clean face, where a film that grows is crowded and rough. Energies are electronic, with no zero-point energy unless they say so. The slab is Al66Zr18, with its lowest 48 atoms held, in a cell of 1.47 nm² by 27.5 Å, with a dipole correction. Its k-mesh is 2×2 shifted for structures and 3×3 shifted for energies, which are extrapolated from a Gaussian smearing of 0.2 eV. Each energy had a search for lower electronic states. rev-vdW-DF2's also tested for a magnet, and the other methods have spin only where it found one. Wavenumbers are with the slab held still, so by the reduced mass the stretch of a bond to one of its atoms is too low, by up to about half where that atom is much the lighter. Reactants and products are each at their lowest found, and apart, from runs that aren't among those timed here. Free molecules and solids were relaxed in rev-vdW-DF2 too, in cells and meshes of their own, and each method has one cutoff for them and the slab. Atoms count as bonded within 1.22 times the sum of their covalent radii plus 0.1 Å, and hollows of different stacking aren't told apart.", "search": "The learned potential PET-MAD began 18 scans and 40 guesses with the bonds half made, and refined the lowest, which it also tried at 24 other places. Another learned potential climbed from 32 copies of the lowest tops. DFT tried 2 of the lowest paths, and a lower one may exist. Moves between sites and conformers are taken to be faster than the step. One calculator jumped between all these structures, which is the likely cause of any warning on its trajectory's energy.", "known_errors": ["Against 15 barriers of small molecules on Ru, Rh, Ir and NiAl, derived from measurements (three are those of functionals that match molecular beams, one of them RPBE), the mean absolute error was 0.41 eV (46% of the mean size) in rev-vdW-DF2, 0.50 (55%) in r²SCAN+rVV10, 0.35 (39%) in optB88-vdW and 0.16 (18%) in RPBE. On average rev-vdW-DF2 put the 7 from the gas 0.56 eV (77%) too low, the 5 splittings on the surface 0.29 eV (31%) too low and the 3 recombinations 0.28 eV (22%) too high. In rev-vdW-DF2, 29 differences between them of over 0.2 eV (0.87 on average) were 58% off, and 86% had the right sign. So rev-vdW-DF2 missed our pass mark (0.2 eV and 25%, with differences under 50% off and 85% right in sign). RPBE met it. Trends between faces are barely tested. No measured case had a halogen, a precursor or a large ligand, or was on Mo or a silicide.", "In all 26 whole reactions that were checked against tabulated enthalpies (of metal halides, carbonyls and RuO₄), all four methods put the way from the gaseous precursor to the film too far uphill, by a mean 1.6 to 1.9 eV a molecule (47% to 57% of the mean size). Their spread doesn't show this error, and how it's shared among the steps is unknown.", "A random 162 steps were searched again on PET-MAD alone, about three times as hard and from another seed. In rev-vdW-DF2 its top was over 0.1 eV lower (about 14% of a typical barrier) in 24, and that much higher in 11. Only 10 of the lower ones were converged saddles that lead to the products, and those were at most 0.5 eV lower.", "As a test of the program alone, VASP made r²SCAN+rVV10 single points on the same structures for 1099 steps of smaller fragments without spin. Its barriers differed from our DFT code's by a mean 0.004 eV (0.6% of their mean size), and by at most 0.03."], "outcome": "The top is a saddle that was converged on DFT's forces, with a negative curvature along its mode. DFT relaxations from its two sides gave the structures before and after it. Those could stop at 0.05 eV/Å, so either may be a shelf and no true minimum.", "top_above_the_reactants_eV": {"rev-vdW-DF2": 0.28, "r²SCAN+rVV10": 0.35, "optB88-vdW": 0.31, "RPBE": 0.24, "range": "0.11 eV, 37% of their mean size (0.07 eV without RPBE)"}, "top_above_the_free_molecule_eV": {"rev-vdW-DF2": -2.73, "r²SCAN+rVV10": -2.84, "optB88-vdW": -2.71, "RPBE": -1.27, "range": "1.57 eV, 66% of their mean size (0.13 eV without RPBE)", "signs": "agree"}, "reaction_energy_eV": {"rev-vdW-DF2": 0.08, "r²SCAN+rVV10": 0.14, "optB88-vdW": 0.15, "RPBE": -0.09, "range": "0.24 eV, 209% of their mean size (0.07 eV without RPBE)", "signs": "differ, but only by RPBE's"}, "rates": {"about": "By transition-state theory, at kT/h over the highest in free energy of the top and the two sides, with no tunnelling, diffusion or count of equivalent paths. Where two fragments meet, a constant is per site, and is to be multiplied by both coverages. The adsorbate's atoms vibrate harmonically on a rigid slab, with imaginary modes and those under 50 cm⁻¹ raised to that, which understates the entropy of what is loosely bound.", "°C": [200, 300, 400], "forward": {"rev-vdW-DF2_zero_point_change_to_the_top_eV": -0.03, "rev-vdW-DF2_prefactor_over_the_top_at_300_°C_per_s": "4.6e+12", "log10_rate_constant_per_s": {"rev-vdW-DF2": [10.0, 10.5, 10.9], "r²SCAN+rVV10": [9.2, 9.9, 10.3], "optB88-vdW": [9.6, 10.2, 10.6], "RPBE": [10.4, 10.9, 11.2], "range": [1.2, 1.0, 0.9], "range_without_RPBE": [0.8, 0.6, 0.6]}}, "backward": {"rev-vdW-DF2_zero_point_change_to_the_top_eV": 0.01, "rev-vdW-DF2_prefactor_over_the_top_at_300_°C_per_s": "1.2e+12", "log10_rate_constant_per_s": {"rev-vdW-DF2": [9.9, 10.3, 10.6], "r²SCAN+rVV10": [9.8, 10.2, 10.5], "optB88-vdW": [10.2, 10.5, 10.8], "RPBE": [8.5, 9.1, 9.5], "range": [1.7, 1.4, 1.3], "range_without_RPBE": [0.4, 0.3, 0.3]}}, "from_the_gas": {"about": "Of an ideal gas that is trapped at every collision, and then either leaves or takes this step, on 15 sites a nm².", "collisions_per_site_and_s_at_10_Pa": [6600.0, 6000.0, 5500.0], "log10_chance_per_collision": {"rev-vdW-DF2": [0.0, 0.0, 0.0], "r²SCAN+rVV10": [0.0, 0.0, 0.0], "optB88-vdW": [0.0, 0.0, 0.0], "RPBE": [0.0, 0.0, 0.0], "range": [0.0, 0.0, 0.0], "range_without_RPBE": [0.0, 0.0, 0.0]}}}, "in_rev-vdW-DF2": {"apart": {"Al(N(CH3)2)2Cl*": "Al to 2 Al and 1 Zr; N to 1 Al (×2)", "Al(N(CH3)2)2*": "Al to 4 Al and 1 Zr; N to 1 Al (×2)", "Cl*": "Cl to 2 Al"}, "along_the_path": {"before": {"eV_against_the_top_on_the_structures_mesh": -0.14, "parting_Al1–Cl20_Å": 2.38, "bonded": "Al to 3 Al and 1 Zr; N to 1 Al (×2); Cl to 1 Al"}, "top": {"eV_against_the_top_on_the_structures_mesh": 0.0, "parting_Al1–Cl20_Å": 3.02, "bonded": "Al to 4 Al and 1 Zr; N to 1 Al (×2); Cl to 1 Al"}, "after": {"eV_against_the_top_on_the_structures_mesh": -0.13, "parting_Al1–Cl20_Å": 3.84, "bonded": "Al to 4 Al and 1 Zr; N to 1 Al (×2); Cl to 2 Al"}}, "at_the_top": {"bonds_to_the_slab_Å": {"Al1–Zr(s)": [2.72], "Al1–Al(s)": [2.79, 2.81, 2.82, 3.14], "N6–Al(s)": [2.12], "N15–Al(s)": [2.13], "Cl20–Al(s)": [2.34]}, "own_bonds_Å": {"Al1–N6": 1.96, "C2–N6": 1.48, "N6–C7": 1.48, "Al1–N15": 1.97, "C11–N15": 1.48, "N15–C16": 1.48}, "bader_charge_e": -1.46, "bader_charges_e": {"Al1": 1.15, "C2": 0.29, "N6": -1.49, "C7": 0.29, "C11": 0.3, "N15": -1.48, "C16": 0.28, "Cl20": -0.83}, "work_function_eV": {"clean": 4.21, "with_it": 3.54}, "d_band_centre_of_the_bonded_atoms_when_clean_eV": 1.24, "largest_move_of_a_slab_atom_Å": 0.22, "wavenumbers_cm-1": "83i 71 84 92 121 125 149 166 182 189 195 216 237 247 251 264 283 291 351 359 399 421 495 530 879 883 1014 1016 1073 1075 1087 1089 1133 1134 1201 1202 1383 1385 1410 1411 1413 1418 1432 1435 1437 1438 1450 1453 2883 2889 2900 2901 2940 2949 2951 2954 2958 2966 3022 3043", "structure_Å": "Al1 0.00 0.00 1.19; C2 -2.55 -0.59 2.65; H3 -3.59 -0.23 2.78; H4 -2.57 -1.54 2.11; H5 -2.12 -0.77 3.65; N6 -1.77 0.42 1.91; C7 -1.83 1.70 2.66; H8 -1.44 1.58 3.69; H9 -1.24 2.48 2.16; H10 -2.87 2.06 2.72; C11 2.24 -0.78 3.12; H12 3.29 -0.56 3.35; H13 2.17 -1.82 2.77; H14 1.66 -0.69 4.06; N15 1.74 0.16 2.09; C16 1.99 1.54 2.57; H17 1.65 2.27 1.82; H18 3.07 1.70 2.75; H19 1.45 1.72 3.52; Cl20 -0.15 -2.88 2.08; Zr(s) 0.20 0.09 -1.52; Al(s) 2.62 -0.28 0.20; Al(s) 0.72 -2.39 -0.04; Al(s) -2.43 0.63 -0.09; Al(s) -0.36 2.70 -0.39"}}, "notes": ["No barrier was sought between the gas and its adsorbed state."], "run_times": ["a search for a fragment's poses with the learned potential PET-MAD (104 atoms): 983 s on 16 vCPUs (Intel Xeon).", "a search for a step's saddles with the learned potential PET-MAD (104 atoms): 662 s on 16 vCPUs (AMD EPYC).", "rev-vdW-DF2 search for a saddle and its ends in our DFT code, with the learned potential PET-MAD choosing the steps (104 atoms): 363 s on 16 vCPUs (AMD EPYC).", "rev-vdW-DF2 relaxation of a slab in our DFT code (84 atoms): 34 s on 16 vCPUs (Intel Xeon).", "rev-vdW-DF2 single point on a slab in our DFT code, with a search for lower electronic states, 3 runs (84 to 104 atoms): 20 to 343 s each on 16 vCPUs (AMD EPYC).", "r²SCAN+rVV10 single point on a slab in our DFT code, with a search for lower electronic states, 2 runs (84 to 104 atoms): 112 to 250 s each on 16 vCPUs (AMD EPYC, Intel Xeon).", "optB88-vdW single point on a slab in our DFT code, with a search for lower electronic states, 2 runs (84 to 104 atoms): 71 s each on 16 vCPUs (AMD EPYC).", "RPBE single point on a slab in our DFT code, with a search for lower electronic states, 2 runs (84 to 104 atoms): 30 to 48 s each on 16 vCPUs (AMD EPYC, Intel Xeon).", "searches for saddles and their ends with a learned potential, and not DFT (104 atoms): 23 s on one shared H100.", "rev-vdW-DF2 force constants of an adsorbate by finite differences in our DFT code, 4 runs (104 atoms): 346 to 736 s each on 16 vCPUs (AMD EPYC)."]}